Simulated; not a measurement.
{"formula": "Mg4Cu2In5", "space_group": "P2/m", "property": "relaxed structure and formation energy", "method": {"name": "r²SCAN", "program": "dft", "known_error": "On alloys and other crystals with few anions or none in our tests, it missed measured formation enthalpies by 0.05 eV per atom and volumes by 1.5% on average. Its competing phases and elements may have used any of our builds. Put on one zero, their energies agreed within 0.13 meV per atom in nine of ten, but about one magnetic run in fifty ended in another state."}, "notes": ["A learned potential took the relaxation's first steps, and DFT finished it. No distortion of lower symmetry was looked for, except any that an order of spins or orbitals brings, so the crystal may be unstable against one.", "The hull is built from a list of measured and predicted phases of these elements, in the same method. Most of those were relaxed by a learned potential and then loosely by DFT, which in a few left the potential's cell as it was.", "In our tests the cohesive energies of 22 transition metals missed by 0.4 eV per atom on average, and a compound carries its elements' errors in proportion.", "The states at the Fermi level are averaged over about 0.1 eV.", "A label such as Mg1 counts that element's sites, in the structure's order.", "The formation energy is relative to hcp Mg, fcc Cu and tetragonal In.", "Our list of phases has no other structure of this formula, so none was compared."], "values": {"formation_energy_eV_per_atom": -0.106, "energy_above_hull_meV_per_atom": 22, "cohesive_energy_eV_per_atom": 2.53, "band_gap_eV": 0.0, "states_at_fermi_level_per_eV_per_atom": 0.32, "unenhanced_sommerfeld_coefficient_mJ_per_K2_per_mol_of_atoms": 0.76, "density_g_per_cm3": 5.84, "volume_Å3_per_atom": 20.62, "magnetic_order": "none", "dimensions_of_bonding": 3, "is_polar": false, "nearest_neighbours_Å": {"Cu–Cu": 2.54, "Mg–Cu": 2.7, "Cu–In": 2.75, "In–In": 3.03}, "neighbours": {"Mg1": "4 Cu (2 at 2.70 and 2 at 2.73 Å), 6 In (2 at 3.14, 2 at 3.17 and 2 at 3.19 Å) and 2 Mg at 3.29 Å", "Mg2": "2 Cu at 2.74 Å (74° apart), 8 In at 3.04 to 3.21 Å and 2 Mg at 3.29 Å", "Cu": "1 Cu at 2.54 Å, 6 Mg (2 at 2.70, 2 at 2.73 and 2 at 2.74 Å) and 2 In at 2.75 and 2.83 Å", "In1": "6 In (2 at 3.03, 2 at 3.08 and 2 at 3.29 Å) and 4 Mg at 3.07 Å", "In2": "1 Cu at 2.83 Å, 5 In at 3.08 to 3.38 Å and 6 Mg (2 at 3.12, 2 at 3.17 and 2 at 3.19 Å)", "In3": "1 Cu at 2.75 Å, 5 In at 3.03 to 3.38 Å and 6 Mg (2 at 3.04, 2 at 3.14 and 2 at 3.21 Å)"}, "lowest_mixture_of_other_formulas": [{"formula": "MgIn", "space_group": "P4/mmm", "share_of_atoms": 0.545, "formation_energy_eV_per_atom": -0.136, "structure_is_from": "the Materials Project"}, {"formula": "MgCu2In2", "space_group": "P-3m1", "share_of_atoms": 0.455, "formation_energy_eV_per_atom": -0.12, "structure_is_by_analogy": true}], "energy_above_that_mixture_meV_per_atom": 22}, "structure": {"cell": {"a": 7.489, "b": 3.289, "c": 9.226, "beta": 93.56}, "sites": [["Mg", "2m", 0.2881, 0, 0.5675], ["Mg", "2m", 0.3057, 0, 0.1491], ["Cu", "2n", 0.4268, 0.5, 0.372], ["In", "1b", 0, 0.5, 0], ["In", "2n", 0.0488, 0.5, 0.3345], ["In", "2n", 0.3527, 0.5, 0.8554]], "relaxed_in": "r²SCAN", "before_relaxation": {"source": "a calculated one from the Alexandria database", "space_group": "P2/m", "cell": {"a": 7.57, "b": 3.32, "c": 9.397, "beta": 93.74}, "sites": [["Mg", "2m", 0.2902, 0, 0.5661], ["Mg", "2m", 0.3053, 0, 0.15], ["Cu", "2n", 0.4267, 0.5, 0.3713], ["In", "1b", 0, 0.5, 0], ["In", "2n", 0.0467, 0.5, 0.3348], ["In", "2n", 0.3508, 0.5, 0.8543]]}}, "notes_on_the_results": {"notes": ["The relaxed crystal is itself among the listed phases, one from Alexandria.", "No moments survive from a start with parallel spins."]}, "run_times": {"relaxation_and_ground_state": ["The learned potential PET-MAD, first guess at the structure, which DFT may not use (11 atoms): 14 s on 4 vCPUs (AMD EPYC).", "r²SCAN single point, 3 runs (11 atoms): from 17 s (144 k-points, light settings) to 20 s (144 k-points, spin-polarised, light settings) on 4 vCPUs (Intel Xeon), summing to 57 s.", "r²SCAN single point (11 atoms, 400 k-points): 14 s on 16 vCPUs (AMD EPYC).", "r²SCAN relaxation (11 atoms, 168 k-points, 5 steps): 13 s on 16 vCPUs (AMD EPYC).", "r²SCAN relaxation (11 atoms, 400 k-points, 5 steps): 4 s on one H100 GPU.", "r²SCAN single point with band energies (11 atoms, 192 k-points, bands at 289 k-points): 3 s on one H100 GPU.", "Together these used 12 vCPU-minutes and 7 s of an H100."]}}